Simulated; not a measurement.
{"formula": "Ba2ScIrO6", "space_group": "Fm-3m", "property": "electric field gradients and quadrupole couplings", "method": {"name": "r²SCAN", "program": "dft", "known_error": "In our tests on 74 crystals, none a known magnet or with a U, 83 quadrupole couplings lay typically 10% from the measured ones, but small ones can be far off, and in four salts with nearly degenerate d orbitals Fe's Mössbauer splittings were mostly 1.6 to 3 times too large."}, "notes": ["The gradients are for atoms at rest. Vzz is the tensor's principal value of largest size. A coupling is the size of eQVzz/h, for the isotope's tabulated quadrupole moment Q (Stone, IAEA, INDC(NDS)-0833, 2021).", "Spin–orbit coupling is left out, which can move the gradients at and beside Ir. In our tests it moved some heavy elements' by next to nothing, and Bi's in Bi₂Se₃ by over half.", "The gradients are those of the magnetic state, whose order, uneven filling of the orbitals or slight distortion can give a site a gradient or an asymmetry that the structure's symmetry forbids. Where it makes a site's atoms differ, the largest is given. An NQR line leaves out the hyperfine field of that order, which would split it.", "The remaining notes are on the crystal's structure and ground state.", "Without a U, r²SCAN can turn an insulating oxide or halide with moments into a metal.", "The magnetic orders were compared without spin–orbit coupling, which is strong on Ir, and can change which is lowest.", "r²SCAN can give a metal moments that are too large, or that the real one lacks, and can choose the wrong order."], "caution": "The crystal's structure or ground state is in some doubt; see the notes after the results.", "values": {"sites": {"Ba": {"Vzz_1e21_V_per_m2": 0.0}, "Sc": {"Vzz_1e21_V_per_m2": 0.0}, "Ir": {"Vzz_1e21_V_per_m2": 0.0}, "O": {"Vzz_1e21_V_per_m2": 8.0, "asymmetry": 0.0, "Vzz_axis": "along ⟨100⟩ (along its bonds to Ir and Sc)", "isotope": "17O", "quadrupole_coupling_size_MHz": 4.96, "highest_NQR_line_MHz": 1.49}}}, "structure": {"cell": {"a": 8.145}, "sites": [["Ba", "8c", 0.25, 0.25, 0.25], ["Sc", "4a", 0, 0, 0], ["Ir", "4b", 0.5, 0.5, 0.5], ["O", "24e", 0.2577, 0, 0]], "relaxed_in": "r²SCAN", "starting_structure": "a calculated one from the Materials Project"}, "ground_state": {"method": "r²SCAN", "program": "dft", "energy_above_hull_meV_per_atom": 0, "magnetic_order": "ferromagnetic"}, "notes_on_the_results": {"notes": ["Among the atoms of O, Vzz lies along 3 different directions.", "By Löwdin's projections, O's p orbital along the axis of Vzz holds 1.53 electrons, and the two across it 1.71 each on average. These counts move charge from anions to cations, so they compare only between sites with like neighbours, and to about 0.03 electron. In our tests an imbalance of under 0.2 electron followed the gradient poorly.", "The remaining notes are on the crystal's structure and ground state.", "The Ir ions lie on a symmetry axis and, by a rough count from the net moment, may have their d level partly filled. Uniform strains that split it led to no clearly lower state, but no run started from a Jahn–Teller distortion that alternates from ion to ion. So r²SCAN could have missed a gap that needs such a distortion, or an order of the orbitals or charges.", "By the formula's charges, its Ir has four 5d electrons, and in an octahedron spin–orbit coupling usually leaves such an ion with no moment (J = 0). So the real crystal may well have no moments on Ir, and no order of them. In our tests K₂OsBr₆ and Ba₂YIrO₆ kept their moments even with the coupling, though both are really non-magnetic (Warzanowski et al., doi:10.1103/PhysRevB.108.125120, 2023; and Hammerath et al., arXiv:1707.06027, 2017)."]}, "run_times": {"this_property": ["r²SCAN single point with electric field gradients (10 atoms, 14×14×14 k-mesh, spin-polarised): 23 s on 16 vCPUs (AMD EPYC).", "r²SCAN single point with electric field gradients (10 atoms, 11×11×11 k-mesh, spin-polarised): 34 s on 4 vCPUs (AMD EPYC).", "r²SCAN single point (10 atoms, 1,024 k-points, spin-polarised): 31 s on 4 vCPUs (AMD EPYC).", "Together these used 10 vCPU-minutes."]}}